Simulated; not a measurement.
{"formula": "SrMgZnF6", "space_group": "P-31c", "property": "point defect", "of": {"defect": "Fe on Mg's site"}, "method": {"name": "r²SCAN supercell at one k-point, searched from several starting structures in PBEsol, corrected for its size, and set against HSE06's band edges", "program": "VASP 6.6.1, with our DFT code for the band edges and the permittivity, and pydefect 0.10.1 for the correction", "known_error": "Twenty-nine levels of Ti to Cu, nearly all in tetrahedral semiconductors, were 0.2 eV from measured ones on average, but both in gaps of over 3.5 eV were 0.8 too high; formation energies were 0.5 eV off for Schottky and Frenkel pairs, nearly all in halides, and a like calculation of neutral oxygen vacancies was 0.8 eV off."}, "notes": ["Charges from +4 to −4 were calculated, in a supercell of 72 atoms whose images lie 10.4 Å apart. There, at one mean-value k-point, away from Γ, VASP relaxed 45 defect structures with PBEsol, and then, with r²SCAN, the best at each charge that the defect held. A relaxation stops, often at its first step in the second functional, once it is predicted to gain under 4 meV more in the first or 8 meV in the second, and that gain is counted. One that runs out of steps may have up to 50 meV left. The size correction (after Kumagai and Oba) uses a static permittivity of 6.3 to 7.4 by axis.", "An electron that might trap itself beside it wasn't sought. Only the nearest neighbours are listed, so longer bonds may be left out.", "The remaining notes are on the crystal's structure and ground state.", "The gap of a halide in r²SCAN is typically 25 to 35% too narrow, by our tests."], "caution": "Some of these results are doubtful; see the notes after them.", "values": {"stable_charges": null, "transition_levels": null, "formation_energy_with_fermi_level_at_valence_band_top_eV": null, "formation_energy_with_fermi_level_in_mid_gap_eV": null}, "structure": {"cell": {"a": 5.268, "c": 10.397}, "sites": [["Sr", "2b", 0, 0, 0], ["Mg", "2c", "1/3", "2/3", 0.25], ["Zn", "2d", "2/3", "1/3", 0.25], ["F", "12i", 0.0065, 0.3696, 0.1439]], "relaxed_in": "r²SCAN", "starting_structure": "a calculated one from the Alexandria database"}, "ground_state": {"method": "r²SCAN", "program": "our DFT code", "energy_above_hull_meV_per_atom": 17, "magnetic_order": "none"}, "notes_on_the_results": {"notes": ["The band edges are HSE06's, by our DFT code, 7.9 eV apart. Aligned by the mean electrostatic potential, HSE06's valence-band top lies 1.34 eV below r²SCAN's, and its conduction-band bottom 0.42 eV above r²SCAN's, whose gap is 6.10 eV with the supercell's settings. Unless it is said below, a deep level stays put while those edges move, so its depth changes by that edge's shift.", "The defect's levels aren't settled, since at a charge of +4, +3, +2 and −1 a run didn't finish or didn't settle, and at a charge of −2 and −4 the whole cell rearranged. Started from the same rearrangement, the perfect supercell gains nothing that matters in PBEsol, so the rearrangement is the defect's own, and reaches too far for this cell.", "The study goes on without counting those runs of the defect, so none of the numbers below is settled. That leaves no calculated state at a charge of +4, +3 and −2, though one there may be stable. It may lie far lower, so any formation energy below may be far too high, and any charge beyond those that were calculated is a guess. As the Fermi level rises through the gap, the defect's charge goes from +1 to 0, then −3, then −4. (+1/0) lies 4.27 eV above the valence-band top and 3.59 eV below the conduction-band bottom. (0/−3) isn't settled: at a charge of −2, a state that holds its hole may be missing. Whatever that state's energy, the charges −1 and −3 cross 7.15 eV above the valence-band top and 0.71 eV below the conduction-band bottom. The charge of 0 may not be stable at all, since the state at a charge of −2 may lie lower. (−3/−4) lies 7.86 eV above the valence-band top and 0.00 eV below the conduction-band bottom.", "At a charge of 0, with four unpaired electrons and 95% of the atoms' spin on one Fe, it has 6 F at 2.00 to 2.10 Å, where Mg had 6 F at 1.98 Å. At a charge of +1, with five unpaired electrons and 87% of the atoms' spin on one Fe, it has 6 F at 1.94 Å, where Mg had 6 F at 1.98 Å. At a charge of −3, with three unpaired electrons and 91% of the atoms' spin on one Fe, it has 4 F at 1.99 to 2.17 Å and 1 Zn at 2.38 Å, where Mg had 6 F at 1.98 Å (of which 2 F are now 3.08 to 3.18 Å away), and lies 0.9 Å off the site, and one Zn atom has moved 2.1 Å towards the defect's site. At a charge of −4, with four unpaired electrons and 92% of the atoms' spin on one Fe, it has 4 F at 2.01 to 2.16 Å, where Mg had 6 F at 1.98 Å (of which 2 F are now 3.23 to 3.37 Å away), and lies 0.9 Å off the site, and one F atom has moved 2.2 Å off its site.", "Formation energy, not settled: −0.10 eV with the Fermi level in mid-gap (−4.03 eV at the valence-band top and −1.26 eV at the conduction-band bottom), under the conditions of growth that favour the defect most, with chemical potentials, counted from the elements at 0 K, of −0.11 eV for Fe and −4.51 eV for Mg, in equilibrium with solid MgF₂ from the Materials Project and solid FeF₂ from the Materials Project. Where the energy is below zero, the defect would form until it had moved the Fermi level. These energies put the crystal 17 meV per atom above its competing phases of other formulas, which is within the functional's error, so it is taken as level with them, which narrows the chemical potentials' range or fixes them.", "At a charge of 0 the defect can capture a hole from the valence-band top, which frees 4.27 eV. Its luminescence isn't settled, since its levels aren't, so these numbers are only for information. The atoms then move, by 2.2 amu^½ Å in mass-weighted distance, and give 1.73 eV to phonons, so the emission peaks at 2.54 eV. Of that relaxation, 0.64 eV is the correction for the cell's size, mostly for the ions' polarisation beyond it. The motion and its forces are only those within the cell. By the forces that set off that motion, the phonons' mean energy is 50 meV, and so the Huang–Rhys factor is 34. That makes the band 0.69 eV wide at half its height in the cold, and 0.80 eV at 300 K. The two states' parabolas cross 0.93 eV up, which is the classical barrier to capture without light. Any error in HSE06's gap passes into these energies.", "At a charge of +4, +3, +2, −1, −2 and −4 at least one starting structure didn't settle, or rearranged the whole cell, and is left out. Where Fe has a partly filled d or f shell, its levels are less sure, since r²SCAN misplaces such a shell. That near the conduction-band bottom, and at so high a charge, (−3/−4) may not lie in the gap at all, given the error of the correction for the cell's size.", "These further numbers aren't settled. A state at a charge of −2 isn't counted, since the whole cell rearranged. If it is counted, then by r²SCAN's own states, at +2, +1, 0, −1, −2, −3 and −4, the metastable (−2/−3) lies 2.05 eV below the conduction-band bottom, (0/−3) lies 0.50 eV below the conduction-band bottom and the uncounted state at a charge of −2 misses being stable by 1.55 eV."]}, "run_times": {"this_property": ["Our DFT code, r²SCAN single point (18 atoms, 48 k-points): 7 s on 4 vCPUs (Intel Xeon).", "Our DFT code, HSE06 single point with band energies (18 atoms, 32 k-points, bands at 1 k-point): 26 s on 16 vCPUs (AMD EPYC).", "Our DFT code, r²SCAN single point with band energies (18 atoms, 75 k-points, bands at 4 k-points): 9 s on 4 vCPUs (Intel Xeon).", "Our DFT code, r²SCAN DFPT Γ-point phonons, permittivity and Born charges with their ground state (18 atoms, 48 k-points, further k-points of its own for the field's response): 34 s on 16 vCPUs (AMD EPYC).", "pydefect, finite-size charge corrections, 35 runs: 1 to 4 s each on 4 vCPUs, summing to 91 s.", "Its runs, timed or not, include those on the perfect crystal, and any on an element, but not those behind its hull of competing phases."]}}